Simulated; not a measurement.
{"formula": "Ba2SrTaO6", "space_group": "C2/m", "property": "magnetic ground state among collinear orders", "method": {"name": "r²SCAN", "program": "dft", "known_error": "On oxides and halides that come out as metals without a U in our tests, it told rightly whether a magnet has a net moment or is an antiferromagnet in 25 of 44, and gave moments to 32 of 38 that have no magnetic order. Its competing phases and elements may have used one too. Put on one zero, their energies agreed within 0.13 meV per atom in nine of ten, but about one magnetic run in fifty ended in another state."}, "notes": ["The moments are spins alone, and a site's is that within a sphere whose radius is about 0.4 of its atom's shortest bond.", "A label such as O1 counts that element's sites, in the structure's order.", "The values with spin–orbit coupling rest on a further run, with no atom moved and the spins started along c. All the others leave it out.", "r²SCAN can give a metal moments that are too large, or that the real one lacks, and can choose the wrong order."], "caution": "Some of these results are doubtful; see the notes after them.", "structure": {"cell": {"a": 10.536, "b": 6.101, "c": 6.205, "beta": 124.66}, "sites": [["Ba", "4i", 0.2458, 0, 0.7349], ["Sr", "2a", 0, 0, 0], ["Ta", "2d", 0, 0.5, 0.5], ["O", "4i", 0.2792, 0, 0.1965], ["O", "8j", 0.0478, 0.2709, 0.3276]], "relaxed_in": "r²SCAN", "starting_structure": "a calculated one from the Alexandria database"}, "values": {"magnetic_order": "ferromagnetic", "kind_of_order_is_decided_in_this_method": false, "net_moment_μB_per_formula_unit": 1.0, "magnetisation_T": 0.071, "site_moments_μB": {"O1": 0.21, "O2": 0.14}, "spin_polarisation_at_fermi_level_percent": -100, "whole_band_gap_of_the_insulating_spin_eV": 4.96, "with_spin_orbit": {"sizes_of_spin_moments_μB": {"O": 0.16}, "net_spin_moment_μB_per_formula_unit": 1.0}, "without_it_on_the_same_k_points": {"sizes_of_spin_moments_μB": {"O": 0.16}, "net_spin_moment_μB_per_formula_unit": 1.0}, "list_of_orders": [{"order": "parallel spins", "energy_meV_per_magnetic_atom": 0}, {"order": "spins opposed in none of the O1–O1 pairs at 3.73 Å and all at 4.92 Å", "energy_meV_per_magnetic_atom": 4.0}, {"order": "spins opposed in half of the O1–O1 pairs at 3.73 Å and none at 4.92 Å", "energy_meV_per_magnetic_atom": 4.7}, {"order": "spins opposed in all of the O1–O1 pairs at 3.73 Å and all at 4.92 Å", "energy_meV_per_magnetic_atom": 4.9}]}, "ground_state": {"method": "r²SCAN", "program": "dft", "energy_above_hull_meV_per_atom": 79}, "notes_on_the_results": {"notes": ["By their coarse meshes of k-points, the list's energies can be several meV off.", "The polarisation is averaged over about 0.1 eV, and is negative since it favours the minority spin.", "The magnetic order is undecided, since the lowest states are too close to rank with confidence. One of them has opposed spins and no net moment, and the values are for another.", "This is the lowest state found from 13 collinear starts. The list's distances and energies, per O, are from rougher runs with fewer k-points, on the structure relaxed from parallel spins. With the two compared states relaxed and with the full k-points, the best other state lies 3.9 meV per O higher. The list leaves out further states, from +5.3 up.", "It is a half-metal, with its gap in the majority spin. The crystal's carriers and moments are those of holes in its anions' p bands. A functional without exact exchange spreads such holes too far, and so can a hybrid on the same symmetric structure. A real crystal would probably trap them, on single anions or in bonds between two, and not be a magnetic metal."]}}